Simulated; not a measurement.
{"formula": "Li4CrTi3S8", "space_group": "Cm", "property": "electric field gradients and quadrupole couplings", "method": {"name": "r²SCAN", "program": "dft", "known_error": "In our tests on 74 crystals, none a known magnet or with a U, 83 quadrupole couplings lay typically 10% from the measured ones, but small ones can be far off, and in four salts with nearly degenerate d orbitals Fe's Mössbauer splittings were mostly 1.6 to 3 times too large."}, "notes": ["The gradients are for atoms at rest. Vzz is the tensor's principal value of largest size. A coupling is the size of eQVzz/h, for the isotope's tabulated quadrupole moment Q (Stone, IAEA, INDC(NDS)-0833, 2021). A site's number counts its element's sites in the structure's order.", "The gradients are those of the magnetic state, whose order, uneven filling of the orbitals or slight distortion can give a site a gradient or an asymmetry that the structure's symmetry forbids. Where it makes a site's atoms differ, the largest is given. An NQR line leaves out the hyperfine field of that order, which would split it.", "The remaining notes are on the crystal's structure and ground state.", "r²SCAN can choose the wrong magnetic order, or give one to a crystal that really has none."], "caution": "The crystal's structure or ground state is in some doubt; see the notes after the results.", "values": {"sites": {"Li1": {"Vzz_1e21_V_per_m2": -0.02, "asymmetry": 0.44, "isotope": "7Li", "quadrupole_coupling_size_MHz": 0.019, "highest_NQR_line_MHz": 0.01}, "Li2": {"Vzz_1e21_V_per_m2": 0.005, "asymmetry": 0.51, "isotope": "7Li", "quadrupole_coupling_size_MHz": 0.0052, "highest_NQR_line_MHz": 0.0027}, "Li3": {"Vzz_1e21_V_per_m2": -0.02, "asymmetry": 0.38, "isotope": "7Li", "quadrupole_coupling_size_MHz": 0.019, "highest_NQR_line_MHz": 0.01}, "Cr": {"Vzz_1e21_V_per_m2": -0.99, "asymmetry": 0.09, "isotope": "53Cr", "quadrupole_coupling_size_MHz": 3.58, "highest_NQR_line_MHz": 1.79}, "Ti1": {"Vzz_1e21_V_per_m2": -3.48, "asymmetry": 0.21, "Vzz_axis": "towards a neighbouring S", "isotope": "49Ti", "quadrupole_coupling_size_MHz": 20.8, "highest_NQR_line_MHz": 4.43}, "Ti2": {"Vzz_1e21_V_per_m2": -3.42, "asymmetry": 0.12, "Vzz_axis": "towards a neighbouring S", "isotope": "49Ti", "quadrupole_coupling_size_MHz": 20.4, "highest_NQR_line_MHz": 4.37}, "S1": {"Vzz_1e21_V_per_m2": 4.37, "asymmetry": 0.31, "isotope": "33S", "quadrupole_coupling_size_MHz": 7.34, "highest_NQR_line_MHz": 3.73}, "S2": {"Vzz_1e21_V_per_m2": -0.78, "asymmetry": 0.12, "isotope": "33S", "quadrupole_coupling_size_MHz": 1.3, "highest_NQR_line_MHz": 0.652}, "S3": {"Vzz_1e21_V_per_m2": -0.75, "asymmetry": 0.14, "isotope": "33S", "quadrupole_coupling_size_MHz": 1.26, "highest_NQR_line_MHz": 0.632}, "S4": {"Vzz_1e21_V_per_m2": 3.9, "asymmetry": 0.11, "isotope": "33S", "quadrupole_coupling_size_MHz": 6.55, "highest_NQR_line_MHz": 3.28}, "S5": {"Vzz_1e21_V_per_m2": 4.37, "asymmetry": 0.3, "isotope": "33S", "quadrupole_coupling_size_MHz": 7.34, "highest_NQR_line_MHz": 3.72}, "S6": {"Vzz_1e21_V_per_m2": 3.86, "asymmetry": 0.03, "isotope": "33S", "quadrupole_coupling_size_MHz": 6.47, "highest_NQR_line_MHz": 3.24}}}, "structure": {"cell": {"a": 12.137, "b": 7.008, "c": 7.302, "beta": 123.7}, "sites": [["Li", "2a", 0, 0, 0], ["Li", "2a", 0.4832, 0, 0.979], ["Li", "4b", 0.2336, 0.2322, 0.0003], ["Cr", "2a", 0.9883, 0, 0.4933], ["Ti", "2a", 0.499, 0, 0.4952], ["Ti", "4b", 0.2309, 0.271, 0.4956], ["S", "2a", 0.2272, 0, 0.7205], ["S", "2a", 0.2471, 0, 0.2767], ["S", "2a", 0.7384, 0, 0.7508], ["S", "2a", 0.745, 0, 0.2574], ["S", "4b", 0.4812, 0.2559, 0.7209], ["S", "4b", 0.4903, 0.2535, 0.2573]], "relaxed_in": "r²SCAN", "starting_structure": "a calculated one, made by putting other elements into a structure from the Materials Project or the Crystallography Open Database and relaxing it with the learned potential PET-OMat"}, "ground_state": {"method": "r²SCAN", "program": "dft", "energy_above_hull_meV_per_atom": 18, "magnetic_order": "antiferromagnetic"}, "notes_on_the_results": {"notes": ["The remaining notes are on the crystal's structure and ground state.", "The crystal's structure is within 0.1 Å of space group R3m.", "The crystal's relaxation began in space group R-3m with 16 atoms in the primitive cell, and didn't keep that symmetry.", "Against the structure on which the magnetic orders were first compared, the lowest one's relaxation strains the crystal by up to 1.0% and shifts atoms by up to 0.17 Å.", "Calculated moments can open a gap as narrow as this crystal's in one that is really a metal, as r²SCAN's do in TaSe₂, though a real gap may also be wider."]}, "run_times": {"this_property": ["r²SCAN single point with electric field gradients (32 atoms, 72 k-points, spin-polarised): 55 s on 16 vCPUs (AMD EPYC)."]}}